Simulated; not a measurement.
{"formula": "Ce3Sb2N2", "space_group": "C2/m", "property": "relaxed structure and formation energy", "method": {"name": "r²SCAN", "program": "our DFT code", "known_error": "On compounds other than oxides and halides in our tests, it missed measured formation enthalpies by 0.06 eV per atom and volumes by 1.6% on average. Its competing phases and elements may have used any of our builds. Put on one zero, their energies agreed within 0.13 meV per atom in nine of ten, but about one magnetic run in fifty ended in another state."}, "notes": ["A learned potential took the relaxation's first steps, and DFT finished it. No distortion of lower symmetry was looked for, except any that an order of spins or orbitals brings, so the crystal may be unstable against one.", "The values with spin–orbit coupling rest on a further run, with no atom moved. All the others leave it out. In our tests on six compounds, our DFT code and VASP differed by 0.01 eV per atom on average in the coupling's effect on the formation energy.", "The hull is built from a list of measured and predicted phases of these elements, in the same method. Most of those were relaxed by a learned potential and then loosely by DFT, which in a few left the potential's cell as it was.", "A label such as Ce1 counts that element's sites, in the structure's order.", "The formation energy is relative to fcc Ce, rhombohedral Sb and N₂ molecules.", "Our list of phases has no other structure of this formula, so none was compared."], "caution": "Some of these results are doubtful; see the notes after them.", "values": {"formation_energy_eV_per_atom": -1.435, "energy_above_hull_meV_per_atom": 38, "cohesive_energy_eV_per_atom": 5.23, "band_gap_eV": 0.21, "gap_is_direct": false, "least_direct_gap_eV": 0.28, "density_g_per_cm3": 7.06, "volume_Å3_per_atom": 23.25, "magnetic_order": "none", "formation_energy_with_spin_orbit_eV_per_atom": -1.446, "band_gap_with_spin_orbit_eV": 0.19, "least_direct_gap_with_spin_orbit_eV": 0.21, "dimensions_of_bonding": 3, "is_polar": false, "nearest_neighbours_Å": {"Ce–N": 2.27, "Ce–Sb": 3.1}, "neighbours": {"Ce1": "2 N at 2.27 Å (180° apart), 4 Sb at 3.10 Å and 6 Ce (2 at 3.69 and 4 at 3.82 Å)", "Ce2": "3 N (1 at 2.28 and 2 at 2.36 Å), 5 Sb (2 at 3.33 and 3 at 3.56 Å) and 5 Ce (2 at 3.60, 1 at 3.69 and 2 at 3.82 Å)", "Sb": "7 Ce (2 at 3.10, 2 at 3.33 and 3 at 3.56 Å) and 1 Sb at 3.35 Å", "N": "4 Ce (1 at 2.27, 1 at 2.28 and 2 at 2.36 Å) [NCe₄ tetrahedron, angles 102 to 120°]"}, "lowest_mixture_of_other_formulas": [{"formula": "Ce2SbN2", "space_group": "I4/mmm", "share_of_atoms": 0.714, "formation_energy_eV_per_atom": -1.498, "structure_is_by_analogy": true}, {"formula": "CeSb", "space_group": "Fm-3m", "share_of_atoms": 0.286, "formation_energy_eV_per_atom": -1.414, "structure_is_from": "the Materials Project"}], "energy_above_that_mixture_meV_per_atom": 38}, "structure": {"cell": {"a": 12.549, "b": 4.077, "c": 7.495, "beta": 121.94}, "sites": [["Ce", "2a", 0, 0, 0], ["Ce", "4i", 0.1974, 0, 0.7698], ["Sb", "4i", 0.4337, 0, 0.6437], ["N", "4i", 0.2007, 0, 0.0765]], "relaxed_in": "r²SCAN", "before_relaxation": {"source": "a calculated one from the Alexandria database", "space_group": "C2/m", "cell": {"a": 12.55, "b": 4.076, "c": 7.506, "beta": 121.72}, "sites": [["Ce", "2a", 0, 0, 0], ["Ce", "4i", 0.1978, 0, 0.7697], ["Sb", "4i", 0.4342, 0, 0.6427], ["N", "4i", 0.2009, 0, 0.0777]]}}, "notes_on_the_results": {"notes": ["With a gap as narrow as this crystal's, r²SCAN can put the wrong valley lowest, as it does in Ge.", "Through its 2 N, Ce1 shares corners with 6 Ce (Ce–N–Ce 109 to 111°). Through its 3 N, Ce2 shares edges with 2 Ce, and corners with 5 Ce (Ce–N–Ce 109 to 120°). That count leaves out Sb.", "The relaxed crystal is itself among the listed phases, one from Alexandria.", "No lower state came from starting with parallel or opposed spins.", "The band gap is indirect, from a point near k = (0, 0.09, 0) to a point near k = (0.76, 0, −0.03). The least direct gap lies at a point near k = (0, 0.06, 0). Here k is in the reciprocal axes of the conventional cell.", "Spin–orbit coupling changes the gap by at most a third, and on average narrows the direct gaps by under a third of the least one, so the bands are taken not to be inverted by it.", "In r²SCAN, a gap as narrow as this crystal's is often half the real one, or less."]}, "run_times": {"relaxation_and_ground_state": ["The learned potential PET-MAD, first guess at the structure, which DFT may not use (7 atoms): 11 s on 4 vCPUs (AMD EPYC).", "Our DFT code, r²SCAN single point, 17 runs: from 10 s (7 atoms, 72 k-points, light settings) to 56 s (14 atoms, 36 k-points, spin-polarised, light settings) on 4 vCPUs (Intel Xeon), summing to 8.5 min.", "Our DFT code, r²SCAN single point (14 atoms, 36 k-points, spin-polarised, light settings): 20 s on 16 vCPUs (Intel Xeon).", "Our DFT code, r²SCAN relaxation (7 atoms, 120 k-points, 6 steps): 29 s on 4 vCPUs (Intel Xeon).", "Our DFT code, r²SCAN single point with band energies (7 atoms, 144 k-points, bands at 232 k-points): 9 s on 16 vCPUs (AMD EPYC).", "Our DFT code, r²SCAN single point with band energies (7 atoms, 144 k-points, bands at 39 k-points): 29 s on 4 vCPUs (Intel Xeon).", "Our DFT code, r²SCAN+SOC single point with band energies, 2 runs (7 atoms, 72 k-points): 7 s (bands at 14 k-points) and 8 s (with a search for the band edges over many further k-points) on 16 vCPUs (AMD EPYC).", "Together these used 50 vCPU-minutes."]}}